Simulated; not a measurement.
{"material": "rutile TiO₂, as a (100) film at −0.5% biaxial strain", "wanted": "its permittivity, soft modes and gap, as a capacitor's dielectric", "series": ["rutile TiO₂, as a (hkl) film at −0.5% biaxial strain: the film's plane changes", "rutile TiO₂, as a (100) film under biaxial strain: the strain changes"], "method": "Plane-wave PAW DFT in VASP 6.6.1 (a patched build, r10), at 0 K and without spin, in a neutral periodic cell, Ti₈O₁₆. It has a cutoff of 600 eV, mostly the GW potentials, a correction for Pulay stress, and 16 k-points, moved a quarter of a step off Γ. The learned potential PET-MAD searched for distortions from 33 shaken starts, and PBEsol relaxed its lowest minimum. Each functional relaxed the atoms and the lattice itself, and went on downhill wherever a vibration at Γ was unstable, alone or with a strain, whose stiffness was taken from the learned potential. So only distortions with this cell's period were tried. The film is a bulk cell with no surfaces, which can stretch and shear out of its plane. Its strain is counted from the stress-free cell's lattice in the same functional, made tetragonal at its own volume, and is positive in tension. Force constants are by central differences: along all 69 directions in PBEsol, and along the soft and polar ones (15 in r²SCAN+rVV10 and 15 in the LDA) in the others, with PBEsol's between the rest. Optical permittivities and Born charges are by perturbation theory, which VASP doesn't have for meta-GGAs. So each permittivity that is labelled r²SCAN+rVV10 has that functional's structure and forces, but PBEsol's optical part and Born charges on that structure. For fields of 1 MV/cm, the atoms are relaxed at fixed strain under the field's forces on their zero-field Born charges, with the symmetry that the field leaves. Gaps are on a finer mesh through Γ. A hybrid's is for the r²SCAN+rVV10 structure, as PBEsol's gap there plus the hybrid's change from it on a coarse mesh. The dielectric-dependent hybrid is PBE0 with its share of exact exchange set to 1 over PBEsol's mean optical permittivity there.", "definitions": "Permittivities are relative and at fixed strain, for one domain with classical ions at 0 K, and have no part from moving walls, hopping defects or carriers. a, b and c are the conventional axes of the ideal rutile structure, as this cell deforms them. Where it shears them, values along a, b and c are along the three perpendicular directions that lie nearest to them. A mean is a third of the trace. A numerical range is for every force constant being 0.1 eV/Å² stiffer or softer, and a permittivity is given as over a value where a direction that carries a dipole is too flat to resolve. The permittivity between two fields is the change in electric displacement over the change in field, each applied to the relaxed cell. An axis's soft mode is the lowest transverse vibration that gives at least a tenth of the ions' permittivity along it, or else the one that gives most. Where several give about a tenth, a slight change in the forces can change which that is. Even with no strain, a film's plane can split equal vibrations, and so their share. A negative frequency is an imaginary one. A polar distortion is one that allows a polarisation which the ions on their ideal sites wouldn't, and may be only a dopant's off-centring. Shifts are from the nearest ideal sites, less the anions' mean shift. Their polarisation has no part from the electrons, and includes that of the atoms that move around a dopant or vacancy, which isn't ferroelectricity. Space groups hold within 0.012 Å, and coordinations are Hoppe's effective ones. A cell's framework is the bonds of the cations on Ti's sites, up to 1.3 times each one's mean length. The cell counts as its phase while it keeps most of the ideal framework's bonds, gains few others, and keeps roughly its shape, so it may be tilted, distorted, or rebuilt around a dopant.", "known_errors": ["Against measurements, where the first method is judged by marks that were set beforehand. In these checks alone, a cell with any polar distortion counts as having a 1/ε of 0, since none of the measured crystals is ferroelectric.", "1/ε of rutile, anatase, SnO₂ and GeO₂ at room temperature, in r²SCAN+rVV10, PBEsol and the LDA: 7 values are off by a mean 27%, 31% and 21%, or with signs −23%, −31% and −19% (mark 20%). That misses.", "1/ε of rutile, titanates and BaZrO₃ under 50 K, in r²SCAN+rVV10, PBEsol and the LDA: 6 values are off by a mean 32%, 49% and 31%, or with signs −27%, −49% and −2.7% (mark 20%). That misses.", "1/ε between undoped oxides or their axes, in r²SCAN+rVV10, PBEsol and the LDA: 20 changes are off by 23%, 24% and 26% of their mean size (mark 50%); the sign is right in 20, 20 and 20 of 20 (mark 80%). That passes. Scored again afterwards, with each polar cell's own permittivity: 20 changes are off by 24%, 26% and 26% of their mean size; the sign is right in 20, 19 and 20 of 20.", "Anatase's soft mode under strain, with no measurement on strained rutile, in r²SCAN+rVV10, PBEsol and the LDA: 3 changes are off by 113%, 121% and 62% of their mean size (mark 50%); the sign is right in 3, 3 and 3 of 3 (mark 100%). That misses.", "SrTiO₃'s permittivity between ±1 MV/cm at room temperature, from a fit that is probably extrapolated, and which of two directions in rutile a field lowers more, in r²SCAN+rVV10, PBEsol and the LDA: 1 value is off by 39%, 54% and 17%, or with signs 39%, 54% and 17% (mark 30%); the sign is right in 1, 1 and 1 of 1 (mark 100%). That misses.", "Undoped oxides' soft modes at room temperature, in r²SCAN+rVV10, PBEsol and the LDA: 11 values are off by a mean 17%, 27% and 15%, or with signs −14%, −27% and −9% (mark 15%). That misses.", "Lattice constants from rutile to RuO₂, IrO₂ and SnO₂, in r²SCAN+rVV10, PBEsol and the LDA: 6 changes are off by 10%, 17% and 16% of their mean size (mark 20%); the sign is right in 6, 6 and 6 of 6 (mark 100%). That passes.", "Undoped oxides' lattice constants at room temperature, in r²SCAN+rVV10, PBEsol and the LDA: 12 values are off by a mean 0.2%, 0.3% and 1.2%, or with signs −0.2%, −0.3% and −1.2% (mark 0.5%). That passes.", "Undoped oxides' optical permittivity, which for the first method is PBEsol's on its structure, in r²SCAN+rVV10, PBEsol and the LDA: 7 values are off by a mean 15%, 16% and 15%, or with signs 15%, 16% and 15% (mark 10%). That misses.", "Undoped oxides' gaps, mostly optical ones, in HSE06, the dielectric-dependent hybrid, r²SCAN+rVV10, PBEsol and the LDA: 18 values are off by a mean 8%, 6%, 29%, 42% and 40%, or with signs −2.6%, 3.0%, −29%, −42% and −40% (mark 10%); 11 changes are off by 38%, 20%, 38%, 48% and 43% of their mean size (mark 50%); the sign is right in 10, 11, 10, 9 and 10 of 11 (mark 80%). That passes.", "Undoped rutile TiO₂ is much too soft here. Its permittivity in r²SCAN+rVV10 is about 270 along a and 440 along c, against a measured 90 and 167 at room temperature, and 115 and 251 at 4 K (Samara and Peercy). So it probably turns polar too readily with strain or dopants. In PBEsol even the stress-free crystal distorts, by its vibration at (½, ½, ¼), which the real one doesn't.", "A ferroelectric cell's permittivity is that of one frozen domain. So a dopant or strain that makes it more polar can lower it here, and yet raise it at room temperature, by bringing the Curie point nearer. No such permittivity has a check against measurements.", "A finer k-mesh moved a soft mode's force constant by up to 0.1 eV/Å² in rutile, anatase and SrTiO₃, which is about 3% of a permittivity of 100, and 30% of one of 1,000. Equivalent axes can differ by as much. Four cases were repeated whole on finer meshes, which moved their gaps by under 1%.", "In the first 63 repeats in Quantum ESPRESSO, with other potentials, PBEsol's 1/ε differed by a median 3%. Soft crystals differed more: KTaO₃'s permittivity was about 330 here and 2,500 there, and BaO's 109 and 75.", "The learned potential slightly favours polar forms. Of the first 135 cells that were searched again from another seed, two ended lower, by 1 and 4 meV per formula unit. "], "doubts": ["Some of these results are doubtful; see the notes after them."], "static_permittivity_normal_to_the_film": {"r²SCAN+rVV10": 252, "PBEsol": 405, "LDA": 190}, "static_permittivity_along_a_b_c": {"r²SCAN+rVV10": [252, 213, 330], "PBEsol": [405, 315, 780], "LDA": [190, 164, 273]}, "mean_static_permittivity": {"r²SCAN+rVV10": 265, "PBEsol": 500, "LDA": 209}, "optical_permittivity_along_a_b_c": {"PBEsol on the r²SCAN+rVV10 structure": [7.4, 7.32, 8.84], "PBEsol": [7.35, 7.28, 8.83], "LDA": [7.45, 7.36, 8.85]}, "normal to the film": {"static_permittivity's_numerical_range": {"r²SCAN+rVV10": [236, 270], "PBEsol": [364, 456], "LDA": [181, 201]}, "permittivity_between_fields_of_±1_MV_per_cm": {"r²SCAN+rVV10": 205, "PBEsol": 254, "LDA": 170}, "polarisation_gained_in_each_field_uC_per_cm2": {"r²SCAN+rVV10": [18.07, 18.07], "PBEsol": [22.42, 22.42], "LDA": [15.0, 15.0]}, "energy_stored_in_each_field_J_per_cm3": {"r²SCAN+rVV10": [8.16, 8.16], "PBEsol": [9.13, 9.13], "LDA": [7.07, 7.07]}}, "soft_mode_along_a_b_c_per_cm": {"r²SCAN+rVV10": [114, 123, 123], "PBEsol": [89, 100, 79], "LDA": [131, 139, 137]}, "its_share_of_the_ions'_permittivity": {"r²SCAN+rVV10": [0.98, 0.98, 1.0], "PBEsol": [0.99, 0.99, 1.0], "LDA": [0.97, 0.97, 1.0]}, "the_cell's_lowest_and_highest_optical_vibration_per_cm": {"PBEsol": [-10, 797]}, "gap_eV": {"r²SCAN+rVV10": 2.23, "PBEsol": 1.88, "LDA": 1.86, "HSE06": 3.42, "dielectric-dependent hybrid": 3.02}, "dielectric-dependent_hybrid's_share_of_exact_exchange": 0.127, "space_group": {"r²SCAN+rVV10": "Pnnm", "PBEsol": "Pnnm", "LDA": "Pnnm"}, "a_b_c_A": {"r²SCAN+rVV10": [4.613, 4.561, 2.936], "PBEsol": [4.62, 4.57, 2.924], "LDA": [4.582, 4.529, 2.904]}, "angles_deg": {"r²SCAN+rVV10": [90.0, 90.0, 90.0], "PBEsol": [90.0, 90.0, 90.0], "LDA": [90.0, 90.0, 90.0]}, "volume_per_formula_unit_A3": {"r²SCAN+rVV10": 30.89, "PBEsol": 30.87, "LDA": 30.13}, "mean_polar_shift_of_Ti_along_a_b_c_A": {"r²SCAN+rVV10": [0.0, 0.0, 0.0], "PBEsol": [0.0, 0.0, 0.0], "LDA": [0.0, 0.0, 0.0]}, "as_a_film": {"normal_along_a_b_c": [1.0, 0.0, 0.0], "mean_stress_in_the_plane_GPa": {"r²SCAN+rVV10": -1.7, "PBEsol": -1.5, "LDA": -1.6}, "energy_over_the_stress-free_cell_meV_per_formula_unit": {"r²SCAN+rVV10": 1.6, "PBEsol": 1.6, "LDA": 1.4}}, "what_explains_them_in_r²SCAN+rVV10": {"by_element": {"Ti": {"mean_bond_A": 1.951, "shortest_bond_A": 1.941, "coordination": 6.0, "largest_shift_A": 0.0, "mean_PBEsol_born_charge_along_a_b_c_e": [6.32, 6.21, 7.65]}, "O": {"largest_shift_A": 0.02, "mean_PBEsol_born_charge_along_a_b_c_e": [-3.16, -3.1, -3.83]}}, "framework's_bonds": {"ideal": 48, "lost": 0, "new": 0}, "valence_edge": {"over_the_mean_potential_at_the_oxygen_cores_eV": 122.77, "elements'_shares": {"O": 0.96}}, "conduction_edge": {"over_the_mean_potential_at_the_oxygen_cores_eV": 125.0, "elements'_shares": {"Ti": 0.96}}}, "changes": {"from": "rutile TiO₂, as a (100) film at 0% biaxial strain", "1000 over the static permittivity normal to the film": {"r²SCAN+rVV10": 0.3, "PBEsol": -0.9, "LDA": 0.2, "methods_agree_on_the_sign": "too close to tell"}, "1000 over the mean static permittivity": {"r²SCAN+rVV10": 0.7, "PBEsol": 0.0, "LDA": 0.7, "methods_agree_on_the_sign": "too close to tell"}, "the permittivity between fields of ±1 MV/cm normal to the film": {"r²SCAN+rVV10": -6.0, "PBEsol": -10.0, "LDA": -6.0, "methods_agree_on_the_sign": "yes"}, "the gap, in eV": {"r²SCAN+rVV10": 0.02, "PBEsol": 0.01, "LDA": 0.02, "HSE06": 0.02, "dielectric-dependent hybrid": 0.02, "methods_agree_on_the_sign": "too close to tell"}}, "r²SCAN+rVV10_structure": {"cell_A": [[4.613, 4.561, 0.0], [4.613, -4.561, 0.0], [-4.613, 0.0, -5.872]], "fractional_positions": {"Ti": "0.3750 0.8750 0.7500; 0.1250 0.6250 0.2500; 0.8750 0.3750 0.7500; 0.2500 0.2500 0.5000; 0.6250 0.1250 0.2500; 0.0000 0.0000 0.0000; 0.7500 0.7500 0.5000; 0.5000 0.5000 0.0000", "O": "0.3779 0.1792 0.7500; 0.3721 0.5708 0.7500; 0.0542 0.7529 0.5000; 0.4458 0.7471 0.5000; 0.1221 0.3208 0.2500; 0.1279 0.9292 0.2500; 0.1958 0.4971 0.0000; 0.8721 0.0708 0.7500; 0.8779 0.6792 0.7500; 0.5542 0.2529 0.5000; 0.9458 0.2471 0.5000; 0.6279 0.4292 0.2500; 0.3042 0.0029 0.0000; 0.6958 0.9971 0.0000; 0.6221 0.8208 0.2500; 0.8042 0.5029 0.0000"}}, "notes_on_the_results": {"doubts": ["In PBEsol a vibration is so flat that the space group, and the directions of any tilts or polarisation, aren't settled."]}, "run_times": ["a search with the learned potential PET-MAD, 2 runs (24 atoms): 63 to 76 s each on 16 vCPUs (AMD EPYC).", "PBEsol relaxation in VASP, 6 runs (24 atoms): 181 to 577 s each on 16 vCPUs (AMD EPYC, Intel Xeon).", "PBEsol forces on displaced atoms in VASP, 9 runs (24 atoms): 512 to 931 s each on 16 vCPUs (AMD EPYC, Intel Xeon).", "r²SCAN+rVV10 relaxation in VASP, 2 runs (24 atoms): 667 to 1,492 s each on 16 vCPUs (AMD EPYC).", "PBEsol permittivity and Born charges by perturbation theory in VASP, 3 runs (24 atoms): 843 to 1,226 s each on 16 vCPUs (AMD EPYC).", "r²SCAN+rVV10 forces on displaced atoms in VASP, 5 runs (24 atoms): 659 to 1,047 s each on 16 vCPUs (AMD EPYC, Intel Xeon).", "r²SCAN+rVV10 relaxation under constant forces in VASP (24 atoms): 1,343 s on 16 vCPUs (AMD EPYC).", "r²SCAN+rVV10 levels on a fine mesh in VASP (24 atoms): 635 s on 16 vCPUs (AMD EPYC).", "PBEsol relaxation under constant forces in VASP (24 atoms): 475 s on 16 vCPUs (AMD EPYC).", "PBEsol levels on a fine mesh in VASP, 3 runs (24 atoms): 238 to 295 s each on 16 vCPUs (AMD EPYC).", "LDA relaxation in VASP, 2 runs (24 atoms): 214 to 877 s each on 16 vCPUs (AMD EPYC).", "LDA forces on displaced atoms in VASP, 2 runs (24 atoms): 286 to 658 s each on 16 vCPUs (AMD EPYC, Intel Xeon).", "LDA permittivity and Born charges by perturbation theory in VASP (24 atoms): 846 s on 16 vCPUs (AMD EPYC).", "LDA relaxation under constant forces in VASP (24 atoms): 156 s on 16 vCPUs (Intel Xeon).", "LDA levels on a fine mesh in VASP (24 atoms): 126 s on 16 vCPUs (Intel Xeon).", "HSE06 single point in VASP, 2 runs (24 atoms): 437 to 667 s each on 32 vCPUs (AMD EPYC, Intel Xeon).", "dielectric-dependent hybrid single point in VASP (24 atoms): 415 s on 32 vCPUs (AMD EPYC)."]}